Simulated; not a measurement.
{"formula": "ThCl4", "space_group": "I4_1/a", "property": "refractive index and optical absorption", "method": {"name": "r²SCAN+rVV10 by independent particles, moved to HSE06's gap, without excitons, local fields, phonons or spin–orbit coupling", "program": "dft", "known_error": "In our tests on 54 crystals with direct gaps over 1.2 eV, it missed the refractive index measured below the gap by 3% on average, while Abbe numbers were about a quarter too high, and absorption near the edge was often only half the measured."}, "notes": ["The onsets rest on HSE06's gap, which is too narrow in such halides, and leave out excitons, which lower a real edge and so take back part of that error. In our tests on five, that gap lay from 1.5 eV under the measured edge of absorption to 0.3 above it.", "The remaining notes are on the crystal's structure and ground state.", "The gap of a halide in r²SCAN+rVV10 is typically 25 to 35% too narrow, by our tests."], "values": {"refractive_index_at_long_wavelengths": 1.92, "electronic_permittivity": 3.7, "refractive_index_at_589_nm": 1.96, "refractive_index_at_589_nm_by_polarisation": {"across c": 1.94, "along c": 2.0}, "birefringence_at_long_wavelengths": 0.052, "birefringence_at_589_nm": 0.058, "abbe_number": 34, "onset_of_direct_absorption_at_1_per_μm_eV": 5.52, "onset_above_band_gap_eV": 0.12, "onset_of_direct_absorption_at_10_per_μm_eV": 5.66, "direct_absorption_at_589_nm_per_μm": 0, "efficiency_of_an_ideal_solar_cell_0.5_μm_thick_by_direct_absorption_percent": 0.0}, "structure": {"origin_choice": 2, "cell": {"a": 6.379, "c": 12.963}, "sites": [["Th", "4a", 0, 0.25, 0.125], ["Cl", "16f", 0.1624, 0.0266, 0.2981]], "relaxed_in": "r²SCAN+rVV10", "starting_structure": "a calculated one from the Materials Project"}, "ground_state": {"method": "r²SCAN+rVV10", "program": "dft", "energy_above_hull_meV_per_atom": 0, "magnetic_order": "none"}, "notes_on_the_results": {"notes": ["Every transition is moved up by 1.17 eV, which makes the least direct gap 5.40 eV, as in HSE06. That is also its band gap, to within 0.02 eV.", "The transition across r²SCAN+rVV10's least direct gap, at Γ, is forbidden or nearly so: its Kane energy 2|p|²/m is under 0.01 eV. The first transition at that point whose mean Kane energy is 1 eV or more lies 0.44 eV higher.", "The polarisations' onsets lie close together: their spread, from where one reaches 1 per μm to where all do, is 0.02 eV.", "Up to 12 eV, the mean ε₂, smoothed, has peaks of 4.3 at 6.2 eV and 5.9 at 9.7 eV."]}, "run_times": {"this_property": ["HSE06 single point with band energies (10 atoms, 16 k-points, bands at 3 k-points): 13 s on 16 vCPUs (AMD EPYC).", "r²SCAN+rVV10 single point with independent-particle optics, 2 runs (10 atoms, 75 k-points): 25 s (1 k-point for the optics, 48 empty bands) and 2.0 min (72 empty bands) on 4 vCPUs (AMD EPYC).", "Together these used 13 vCPU-minutes."]}}